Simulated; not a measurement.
{"formula": "W2CuP3", "space_group": "C2/m", "property": "orbital make-up of the electronic states", "method": {"name": "r²SCAN, with Löwdin's projections of the states", "program": "our DFT code", "known_error": "In our tests on 61 crystals, our DFT code and VASP agreed within 0.05 eV on a centre and 1 point on a share nine times in ten, but another choice of orbitals often changes a share by 10 to 60% of itself, and typically moves a centre by 0.1 eV, or by 0.3 for an early metal's d and 0.7 for a metal's p."}, "notes": ["Our DFT code projects the states on free atoms' orbitals, made orthogonal by Löwdin's method, and our own script averages over energy, so counts and shares are approximate.", "A shell's centre is the mean energy of the middle 80% of its filled states, over all its element's atoms, and its marks are the means around their 10% and 90% points. Its count includes its share of the bonds, so a formally empty shell has one too.", "Energies are from the Fermi level, and states are counted down to −12 eV, or −17 for W 5d and P 3p. A shell may have gaps between its marks, so its centre is a mean and needn't be a level. Weight in a distant band can pull a mark far out, and the centre too.", "Densities of states are of both spins, and are converged to about 5%, except beside narrow peaks and in dips. Those at the Fermi level are averaged over about 0.1 eV, so beside a steep edge they take in its tail.", "The rest of the states lies in shells that aren't named, such as most elements' outer s, or in no orbital, as between the atoms. Most metals' empty p shells aren't projected on, so their neighbours' counts and shares take in part of that weight.", "These states are calculated without spin–orbit coupling, which would split W 5d."], "structure": {"cell": {"a": 12.714, "b": 3.305, "c": 8.55, "beta": 105.71}, "sites": [["W", "4i", 0.1723, 0, 0.8745], ["W", "4i", 0.3249, 0, 0.6314], ["Cu", "2a", 0, 0, 0], ["Cu", "2d", 0, 0.5, 0.5], ["P", "4i", 0.0201, 0, 0.3072], ["P", "4i", 0.3119, 0, 0.3412], ["P", "4i", 0.3693, 0, 0.9368]], "relaxed_in": "r²SCAN", "starting_structure": "a calculated one from the Alexandria database"}, "values": {"filled_shells": {"W 5d": {"electrons_per_atom": 5.2, "centre_eV": -3.6, "lower_mark_eV": -8.4, "upper_mark_eV": -0.8}, "Cu 3d": {"electrons_per_atom": 9.6, "centre_eV": -4.17, "lower_mark_eV": -5.7, "upper_mark_eV": -2.4}, "P 3p": {"electrons_per_atom": 3.6, "centre_eV": -4.86, "lower_mark_eV": -7.5, "upper_mark_eV": -1.8}}, "states_at_the_fermi_level_per_eV_per_atom": 0.34, "mean_states_per_eV_per_atom_in_ranges_from_the_fermi_level": {"−1.5 to 0 eV": 0.36, "−0.3 to 0 eV": 0.36, "0 to 0.3 eV": 0.32, "0 to 1.5 eV": 0.43}, "shares_at_the_fermi_level_percent": {"W 5d": 63, "P 3p": 24, "Cu 3d": 4, "the rest": 9}, "states_at_the_fermi_level_per_eV_per_atom_of_its_element": {"W 5d": 0.65, "Cu 3d": 0.087, "P 3p": 0.16}}, "ground_state": {"method": "r²SCAN", "program": "our DFT code", "energy_above_hull_meV_per_atom": 63, "magnetic_order": "none"}, "notes_on_the_results": {"notes": ["Within 1.5 eV of the Fermi level the density of states, per eV and atom and averaged over about 0.1 eV, is highest (0.51) at +1.00 eV. Within 1.5 eV of the Fermi level it is lowest (0.29) at +0.25 eV."]}, "run_times": {"this_property": ["Our DFT code, r²SCAN single point with density of states (12 atoms, 605 k-points, 3,528-point k-mesh for the density of states): 73 s on 16 vCPUs (AMD EPYC)."]}}